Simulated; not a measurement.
{"material": "amorphous La₀.₆Si₀.₄O₁.₄₆N₀.₁₆ on 4H-SiC", "family": "amorphous insulators on GaN and silicon carbide", "design": {"channel": "4H-SiC", "host": "La", "guest": "Si", "share": 0.4, "nitrogen": 0.1}, "what": "one periodic stack of amorphous La₀.₆Si₀.₄O₁.₄₆N₀.₁₆ and 4H-SiC(0001), with two interfaces", "formula": "La21C120H24N7O61Si134", "method": "Quenched from the melt with the learned potential PET-MAD, and partly relaxed in r²SCAN with the channel's inner planes held. The barriers use this stack's line-up, HSE06 edges for the channel, and dielectric-dependent PBE0 edges for the vibrating glass. The channel is two mirrored halves, whose backs are capped with hydrogen and face each other across a gap.", "check_against_measurements": {"summary": "Barriers for holes were compared with 18 photoemission values from three groups, mostly of simple oxides on GaN. A change of insulator within one group's values was 0.63 eV off, against 1.03 eV for predicting no change, but among the metal oxides alone it was hardly better than predicting no change. Barriers for electrons failed the same check (1.6 eV off, no better than no change), and oxynitrides, the interface's own dipole and the other properties are unchecked.", "properties": {"barrier for holes": {"bar": "missed, with an error in a change of 0.63 eV, where 0.5 was allowed and predicting no change gives 1.03", "least_change_taken_as_resolved": "0.65 eV"}}, "failed": {"barrier for electrons": "an error in a change of 1.63 eV, against a bar of 0.50 and 1.60 for predicting no change"}}, "known_limit": "Against 12 measured cases on GaN and SiC, ten of this method's conduction edges were within about 0.8 eV, as often high as low. MgO's was about 3 eV too low, and that of an oxide of Al and Ti 1.5 eV too high. So a change in the barrier for electrons between insulators was no better than predicting none.", "caveats": ["By our own rule, a cell is partly crystallised if its cations' strongest Bragg peak is over half a perfect crystal's. Glassy ones have 0.15 to 0.4 of it, and some lie between.", "The hybrid's gaps of these glasses can miss those of real films by about 2 eV either way. Silica's is 9.9 eV against a measured 8.9 (Afanas'ev and Stesmans, 2000), and MgO's barriers on GaN are 2.3 eV for holes and 0.1 for electrons, against a measured 1.2 and 2.8 (Supardan and colleagues, 2019)."], "quench_ps": 13.8, "partly_crystallised": false, "strongest_bragg_peak_of_the_cations": 0.232, "barriers_ev": {"electrons": 1.313, "holes": 0.908}, "r2scan_gap_at_one_k_point_ev": 1.645, "largest_force_left_ev_angstrom": 0.102, "structure_from_learned_potential": {"lattice_angstrom": [[9.228, 5.328, 0.0], [-9.228, 5.328, 0.0], [0.0, 0.0, 44.78]], "sites_fractional": [["Si", 0.0002, 0.5016, 0.6106], ["Si", 0.171, 0.8384, 0.6101], ["Si", 0.0039, 0.004, 0.6166], ["Si", 0.1696, 0.3374, 0.6101], ["Si", 0.3323, 0.6669, 0.6097], ["Si", 0.3368, 0.1702, 0.6091], ["Si", 0.5042, 0.5034, 0.6126], ["Si", 0.6687, 0.8353, 0.6136], ["Si", 0.5016, 0.0032, 0.6102], ["Si", 0.6682, 0.3361, 0.609], ["Si", 0.8361, 0.6701, 0.615], ["Si", 0.8309, 0.1658, 0.6103], ["C", 0.1663, 0.6686, 0.5971], ["C", 0.336, 0.0027, 0.596], ["C", 0.168, 0.1695, 0.5985], ["C", 0.3367, 0.5026, 0.5971], ["C", 0.5005, 0.8346, 0.5986], ["C", 0.5025, 0.3372, 0.597], ["C", 0.6704, 0.6699, 0.599], ["C", 0.8359, 0.0012, 0.5991], ["C", 0.6671, 0.1681, 0.5961], ["C", 0.8354, 0.5038, 0.5983], ["C", 0.0019, 0.8364, 0.5995], ["C", 0.9997, 0.334, 0.5977], ["Si", 0.1662, 0.667, 0.555], ["Si", 0.3337, 0.0003, 0.5546], ["Si", 0.166, 0.1665, 0.5559], ["Si", 0.3344, 0.5004, 0.5552], ["Si", 0.5004, 0.8334, 0.5557], ["Si", 0.5004, 0.3344, 0.5551], ["Si", 0.6678, 0.6676, 0.5565], ["Si", 0.8341, 0.9996, 0.5564], ["Si", 0.6665, 0.1665, 0.5546], ["Si", 0.8339, 0.5014, 0.5557], ["Si", 0.9994, 0.834, 0.5566], ["Si", 0.9996, 0.333, 0.5553], ["C", 0.1667, 0.5, 0.5418], ["C", 0.3333, 0.8333, 0.5418], ["C", 0.1667, 1.0, 0.5418], ["C", 0.3333, 0.3333, 0.5418], ["C", 0.5, 0.6667, 0.5418], ["C", 0.5, 0.1667, 0.5418], ["C", 0.6667, 0.5, 0.5418], ["C", 0.8333, 0.8333, 0.5418], ["C", 0.6667, 1.0, 0.5418], ["C", 0.8333, 0.3333, 0.5418], ["C", 0.0, 0.6667, 0.5418], ["C", 0.0, 0.1667, 0.5418], ["Si", 0.1667, 0.5, 0.4995], ["Si", 0.3333, 0.8333, 0.4995], ["Si", 0.1667, 1.0, 0.4995], ["Si", 0.3333, 0.3333, 0.4995], ["Si", 0.5, 0.6667, 0.4995], ["Si", 0.5, 0.1667, 0.4995], ["Si", 0.6667, 0.5, 0.4995], ["Si", 0.8333, 0.8333, 0.4995], ["Si", 0.6667, 1.0, 0.4995], ["Si", 0.8333, 0.3333, 0.4995], ["Si", 0.0, 0.6667, 0.4995], ["Si", 0.0, 0.1667, 0.4995], ["C", 0.1667, 0.6667, 0.4854], ["C", 0.3333, 0.0, 0.4854], ["C", 0.1667, 0.1667, 0.4854], ["C", 0.3333, 0.5, 0.4854], ["C", 0.5, 0.8333, 0.4854], ["C", 0.5, 0.3333, 0.4854], ["C", 0.6667, 0.6667, 0.4854], ["C", 0.8333, 0.0, 0.4854], ["C", 0.6667, 0.1667, 0.4854], ["C", 0.8333, 0.5, 0.4854], ["C", 0.0, 0.8333, 0.4854], ["C", 0.0, 0.3333, 0.4854], ["Si", 0.1667, 0.6667, 0.4433], ["Si", 0.3333, 0.0, 0.4433], ["Si", 0.1667, 0.1667, 0.4433], ["Si", 0.3333, 0.5, 0.4433], ["Si", 0.5, 0.8333, 0.4433], ["Si", 0.5, 0.3333, 0.4433], ["Si", 0.6667, 0.6667, 0.4433], ["Si", 0.8333, 0.0, 0.4433], ["Si", 0.6667, 0.1667, 0.4433], ["Si", 0.8333, 0.5, 0.4433], ["Si", 0.0, 0.8333, 0.4433], ["Si", 0.0, 0.3333, 0.4433], ["C", 1.0, 0.5, 0.4294], ["C", 0.1667, 0.8333, 0.4294], ["C", 0.0, 0.0, 0.4294], ["C", 0.1667, 0.3333, 0.4294], ["C", 0.3333, 0.6667, 0.4294], ["C", 0.3333, 0.1667, 0.4294], ["C", 0.5, 0.5, 0.4294], ["C", 0.6667, 0.8333, 0.4294], ["C", 0.5, 1.0, 0.4294], ["C", 0.6667, 0.3333, 0.4294], ["C", 0.8333, 0.6667, 0.4294], ["C", 0.8333, 0.1667, 0.4294], ["Si", 1.0, 0.5, 0.3871], ["Si", 0.1667, 0.8333, 0.3871], ["Si", 0.0, 0.0, 0.3871], ["Si", 0.1667, 0.3333, 0.3871], ["Si", 0.3333, 0.6667, 0.3871], ["Si", 0.3333, 0.1667, 0.3871], ["Si", 0.5, 0.5, 0.3871], ["Si", 0.6667, 0.8333, 0.3871], ["Si", 0.5, 1.0, 0.3871], ["Si", 0.6667, 0.3333, 0.3871], ["Si", 0.8333, 0.6667, 0.3871], ["Si", 0.8333, 0.1667, 0.3871], ["C", 0.1667, 0.6667, 0.373], ["C", 0.3333, 0.0, 0.373], ["C", 0.1667, 0.1667, 0.373], ["C", 0.3333, 0.5, 0.373], ["C", 0.5, 0.8333, 0.373], ["C", 0.5, 0.3333, 0.373], ["C", 0.6667, 0.6667, 0.373], ["C", 0.8333, 0.0, 0.373], ["C", 0.6667, 0.1667, 0.373], ["C", 0.8333, 0.5, 0.373], ["C", 0.0, 0.8333, 0.373], ["C", 0.0, 0.3333, 0.373], ["H", 0.1667, 0.6667, 0.3491], ["H", 0.3333, 0.0, 0.3491], ["H", 0.1667, 0.1667, 0.3491], ["H", 0.3333, 0.5, 0.3491], ["H", 0.5, 0.8333, 0.3491], ["H", 0.5, 0.3333, 0.3491], ["H", 0.6667, 0.6667, 0.3491], ["H", 0.8333, 0.0, 0.3491], ["H", 0.6667, 0.1667, 0.3491], ["H", 0.8333, 0.5, 0.3491], ["H", 0.0, 0.8333, 0.3491], ["H", 0.0, 0.3333, 0.3491], ["Si", 0.0019, 0.5009, 0.0], ["Si", 0.168, 0.8378, 0.9987], ["Si", 0.9972, 0.9993, 0.9965], ["Si", 0.1656, 0.3329, 0.002], ["Si", 0.3346, 0.6701, 0.9982], ["Si", 0.3382, 0.171, 0.9959], ["Si", 0.4995, 0.4973, 0.0014], ["Si", 0.6653, 0.8303, 0.002], ["Si", 0.5091, 0.0024, 0.0], ["Si", 0.6684, 0.3351, 0.998], ["Si", 0.8333, 0.6667, 0.0024], ["Si", 0.8352, 0.1717, 0.0035], ["C", 0.168, 0.669, 0.0126], ["C", 0.3379, 0.0026, 0.0122], ["C", 0.1663, 0.1647, 0.0122], ["C", 0.3337, 0.5017, 0.0131], ["C", 0.4999, 0.8317, 0.0141], ["C", 0.5021, 0.3336, 0.0135], ["C", 0.6659, 0.6651, 0.0156], ["C", 0.8324, 0.0001, 0.0134], ["C", 0.6687, 0.171, 0.0147], ["C", 0.8355, 0.5005, 0.0135], ["C", 0.0002, 0.8358, 0.0133], ["C", 0.0025, 0.3371, 0.016], ["Si", 0.1671, 0.6674, 0.0557], ["Si", 0.3342, 0.0009, 0.0552], ["Si", 0.1666, 0.1655, 0.0553], ["Si", 0.3334, 0.5005, 0.0562], ["Si", 0.4994, 0.8328, 0.0564], ["Si", 0.5001, 0.3326, 0.0558], ["Si", 0.6664, 0.6662, 0.0572], ["Si", 0.8336, 0.9998, 0.0563], ["Si", 0.6663, 0.1677, 0.0566], ["Si", 0.8336, 0.4997, 0.0562], ["Si", 0.0006, 0.8345, 0.0559], ["Si", 0.0005, 0.3343, 0.0573], ["C", 0.1667, 0.5, 0.0702], ["C", 0.3333, 0.8333, 0.0702], ["C", 0.1667, 1.0, 0.0702], ["C", 0.3333, 0.3333, 0.0702], ["C", 0.5, 0.6667, 0.0702], ["C", 0.5, 0.1667, 0.0702], ["C", 0.6667, 0.5, 0.0702], ["C", 0.8333, 0.8333, 0.0702], ["C", 0.6667, 1.0, 0.0702], ["C", 0.8333, 0.3333, 0.0702], ["C", 0.0, 0.6667, 0.0702], ["C", 0.0, 0.1667, 0.0702], ["Si", 0.1667, 0.5, 0.1125], ["Si", 0.3333, 0.8333, 0.1125], ["Si", 0.1667, 1.0, 0.1125], ["Si", 0.3333, 0.3333, 0.1125], ["Si", 0.5, 0.6667, 0.1125], ["Si", 0.5, 0.1667, 0.1125], ["Si", 0.6667, 0.5, 0.1125], ["Si", 0.8333, 0.8333, 0.1125], ["Si", 0.6667, 1.0, 0.1125], ["Si", 0.8333, 0.3333, 0.1125], ["Si", 0.0, 0.6667, 0.1125], ["Si", 0.0, 0.1667, 0.1125], ["C", 0.1667, 0.6667, 0.1265], ["C", 0.3333, 0.0, 0.1265], ["C", 0.1667, 0.1667, 0.1265], ["C", 0.3333, 0.5, 0.1265], ["C", 0.5, 0.8333, 0.1265], ["C", 0.5, 0.3333, 0.1265], ["C", 0.6667, 0.6667, 0.1265], ["C", 0.8333, 0.0, 0.1265], ["C", 0.6667, 0.1667, 0.1265], ["C", 0.8333, 0.5, 0.1265], ["C", 0.0, 0.8333, 0.1265], ["C", 0.0, 0.3333, 0.1265], ["Si", 0.1667, 0.6667, 0.1687], ["Si", 0.3333, 0.0, 0.1687], ["Si", 0.1667, 0.1667, 0.1687], ["Si", 0.3333, 0.5, 0.1687], ["Si", 0.5, 0.8333, 0.1687], ["Si", 0.5, 0.3333, 0.1687], ["Si", 0.6667, 0.6667, 0.1687], ["Si", 0.8333, 0.0, 0.1687], ["Si", 0.6667, 0.1667, 0.1687], ["Si", 0.8333, 0.5, 0.1687], ["Si", 0.0, 0.8333, 0.1687], ["Si", 0.0, 0.3333, 0.1687], ["C", 1.0, 0.5, 0.1826], ["C", 0.1667, 0.8333, 0.1826], ["C", 0.0, 0.0, 0.1826], ["C", 0.1667, 0.3333, 0.1826], ["C", 0.3333, 0.6667, 0.1826], ["C", 0.3333, 0.1667, 0.1826], ["C", 0.5, 0.5, 0.1826], ["C", 0.6667, 0.8333, 0.1826], ["C", 0.5, 1.0, 0.1826], ["C", 0.6667, 0.3333, 0.1826], ["C", 0.8333, 0.6667, 0.1826], ["C", 0.8333, 0.1667, 0.1826], ["Si", 1.0, 0.5, 0.2249], ["Si", 0.1667, 0.8333, 0.2249], ["Si", 0.0, 0.0, 0.2249], ["Si", 0.1667, 0.3333, 0.2249], ["Si", 0.3333, 0.6667, 0.2249], ["Si", 0.3333, 0.1667, 0.2249], ["Si", 0.5, 0.5, 0.2249], ["Si", 0.6667, 0.8333, 0.2249], ["Si", 0.5, 1.0, 0.2249], ["Si", 0.6667, 0.3333, 0.2249], ["Si", 0.8333, 0.6667, 0.2249], ["Si", 0.8333, 0.1667, 0.2249], ["C", 0.1667, 0.6667, 0.239], ["C", 0.3333, 0.0, 0.239], ["C", 0.1667, 0.1667, 0.239], ["C", 0.3333, 0.5, 0.239], ["C", 0.5, 0.8333, 0.239], ["C", 0.5, 0.3333, 0.239], ["C", 0.6667, 0.6667, 0.239], ["C", 0.8333, 0.0, 0.239], ["C", 0.6667, 0.1667, 0.239], ["C", 0.8333, 0.5, 0.239], ["C", 0.0, 0.8333, 0.239], ["C", 0.0, 0.3333, 0.239], ["H", 0.1667, 0.6667, 0.2629], ["H", 0.3333, 0.0, 0.2629], ["H", 0.1667, 0.1667, 0.2629], ["H", 0.3333, 0.5, 0.2629], ["H", 0.5, 0.8333, 0.2629], ["H", 0.5, 0.3333, 0.2629], ["H", 0.6667, 0.6667, 0.2629], ["H", 0.8333, 0.0, 0.2629], ["H", 0.6667, 0.1667, 0.2629], ["H", 0.8333, 0.5, 0.2629], ["H", 0.0, 0.8333, 0.2629], ["H", 0.0, 0.3333, 0.2629], ["O", 0.3031, 0.2, 0.7722], ["O", 0.9774, 0.9878, 0.9602], ["La", 0.7328, 0.0158, 0.9292], ["O", 0.5204, 0.2992, 0.8237], ["La", 0.3407, 0.0526, 0.8042], ["O", 0.0607, 0.8801, 0.8574], ["N", 0.1756, 0.738, 0.7453], ["O", 0.4522, 0.956, 0.7653], ["O", 0.8416, 0.6619, 0.6511], ["O", 0.6793, 0.3417, 0.9619], ["O", 0.3936, 0.4556, 0.8311], ["O", 0.476, 0.3761, 0.8797], ["O", 0.296, 0.0222, 0.6943], ["O", 0.4606, 0.8237, 0.7178], ["O", 0.988, 0.4289, 0.7389], ["Si", 0.3442, 0.0145, 0.6613], ["La", 0.4931, 0.665, 0.6852], ["O", 0.1451, 0.3387, 0.9649], ["O", 0.4941, 0.8186, 0.9106], ["Si", 0.3598, 0.7976, 0.7475], ["O", 0.6794, 0.2131, 0.6956], ["Si", 0.6596, 0.6568, 0.9519], ["La", 0.673, 0.1865, 0.7489], ["O", 0.5415, 0.0021, 0.9645], ["N", 0.244, 0.1604, 0.8451], ["Si", 0.9989, 0.3324, 0.9503], ["O", 0.9771, 0.4598, 0.8316], ["O", 0.3059, 0.6446, 0.6468], ["O", 0.8113, 0.1637, 0.843], ["La", 0.1113, 0.6792, 0.8658], ["Si", 0.9984, 0.5889, 0.7411], ["Si", 0.7071, 0.7551, 0.8161], ["La", 0.8375, 0.0159, 0.6887], ["La", 0.7008, 0.3949, 0.9129], ["La", 0.4496, 0.4256, 0.7601], ["O", 0.1957, 0.5243, 0.6963], ["O", 0.3863, 0.6748, 0.7655], ["O", 0.781, 0.2814, 0.7948], ["O", 0.0008, 0.4785, 0.9626], ["O", 0.6219, 0.1358, 0.9022], ["O", 0.9199, 0.599, 0.7109], ["O", 0.7115, 0.7634, 0.7115], ["Si", 0.0901, 0.3852, 0.72], ["O", 0.1892, 0.3452, 0.74], ["O", 0.3281, 0.5391, 0.9118], ["La", 0.2251, 0.2168, 0.6893], ["O", 0.1609, 0.841, 0.9624], ["N", 0.1906, 0.0419, 0.9048], ["O", 0.3417, 0.9765, 0.861], ["La", 0.9526, 0.0444, 0.85], ["O", 0.4527, 0.4373, 0.7074], ["La", 0.9936, 0.8112, 0.9257], ["Si", 0.2157, 0.0204, 0.8688], ["O", 0.8419, 0.9107, 0.8035], ["O", 0.3432, 0.1576, 0.6458], ["O", 0.8561, 0.1963, 0.9668], ["Si", 0.9018, 0.292, 0.819], ["N", 0.9359, 0.6176, 0.7735], ["O", 0.2069, 0.8626, 0.6469], ["O", 0.6317, 0.3791, 0.7448], ["O", 0.7582, 0.9404, 0.8809], ["O", 0.6553, 0.6426, 0.7871], ["Si", 0.1604, 0.5005, 0.6608], ["O", 0.6602, 0.8378, 0.6497], ["N", 0.5036, 0.0277, 0.6494], ["O", 0.1129, 0.921, 0.7803], ["O", 0.5147, 0.5153, 0.9641], ["O", 0.9831, 0.2792, 0.9168], ["O", 0.8081, 0.6614, 0.9652], ["La", 0.5729, 0.9811, 0.8613], ["O", 0.1735, 0.363, 0.6472], ["O", 0.5035, 0.4971, 0.6485], ["N", 0.35, 0.1865, 0.9584], ["La", 0.7643, 0.4937, 0.8113], ["O", 0.0317, 0.2673, 0.8064], ["Si", 0.3389, 0.6865, 0.9248], ["La", 0.2611, 0.2798, 0.9242], ["O", 0.2225, 0.733, 0.9131], ["O", 0.6828, 0.6548, 0.9169], ["La", 0.5223, 0.637, 0.8752], ["La", 0.0494, 0.101, 0.7674], ["Si", 0.1014, 0.7642, 0.7799], ["O", 0.1979, 0.763, 0.8078], ["O", 0.905, 0.5831, 0.8976], ["La", 0.6541, 0.8311, 0.7568], ["O", 0.3212, 0.6698, 0.8543], ["O", 0.0424, 0.0253, 0.7168], ["O", 0.0195, 0.5014, 0.6477], ["O", 0.8071, 0.0628, 0.7433], ["La", 0.2565, 0.5575, 0.8118], ["Si", 0.6626, 0.1778, 0.6611], ["La", 0.0281, 0.8319, 0.6888], ["O", 0.6705, 0.3239, 0.6461], ["La", 0.3782, 0.0109, 0.931], ["O", 0.5812, 0.7907, 0.8254], ["La", 0.6776, 0.4665, 0.6932], ["Si", 0.4064, 0.3211, 0.8458], ["N", 0.0137, 0.013, 0.6541], ["O", 0.7435, 0.6741, 0.8421], ["O", 0.6623, 0.804, 0.9644], ["O", 0.7987, 0.1638, 0.6471], ["O", 0.3403, 0.6797, 0.9616], ["O", 0.009, 0.2624, 0.6954]]}, "structure_after_r2scan": {"lattice_angstrom": [[9.228, 5.328, 0.0], [-9.228, 5.328, 0.0], [0.0, 0.0, 44.78]], "sites_fractional": [["Si", 0.9978, 0.499, 0.6108], ["Si", 0.1693, 0.8359, 0.6101], ["Si", 0.0016, 0.0007, 0.617], ["Si", 0.1678, 0.3349, 0.6103], ["Si", 0.3295, 0.664, 0.6102], ["Si", 0.335, 0.1682, 0.6095], ["Si", 0.5027, 0.5009, 0.613], ["Si", 0.6653, 0.832, 0.614], ["Si", 0.4996, 0.001, 0.6105], ["Si", 0.6665, 0.3346, 0.6095], ["Si", 0.8344, 0.6673, 0.6152], ["Si", 0.8289, 0.1639, 0.6107], ["C", 0.1645, 0.6663, 0.5973], ["C", 0.3342, 0.0011, 0.5962], ["C", 0.1665, 0.1675, 0.5988], ["C", 0.335, 0.5006, 0.5974], ["C", 0.4979, 0.8321, 0.5987], ["C", 0.5008, 0.3348, 0.5973], ["C", 0.6688, 0.668, 0.5991], ["C", 0.8334, 0.9991, 0.5995], ["C", 0.6656, 0.1667, 0.5963], ["C", 0.8336, 0.5014, 0.5983], ["C", 0.0005, 0.8342, 0.5996], ["C", 0.998, 0.3316, 0.5978], ["Si", 0.1659, 0.6666, 0.5552], ["Si", 0.3335, 0.0001, 0.5548], ["Si", 0.1658, 0.1662, 0.5561], ["Si", 0.3343, 0.5002, 0.5555], ["Si", 0.4998, 0.8329, 0.5559], ["Si", 0.5001, 0.334, 0.5553], ["Si", 0.6676, 0.6673, 0.5567], ["Si", 0.8337, 0.9992, 0.5567], ["Si", 0.6662, 0.1662, 0.5549], ["Si", 0.8336, 0.501, 0.5558], ["Si", 0.9992, 0.8335, 0.5568], ["Si", 0.9992, 0.3325, 0.5555], ["C", 0.1667, 0.5, 0.5418], ["C", 0.3333, 0.8333, 0.5418], ["C", 0.1667, 1.0, 0.5418], ["C", 0.3333, 0.3333, 0.5418], ["C", 0.5, 0.6667, 0.5418], ["C", 0.5, 0.1667, 0.5418], ["C", 0.6667, 0.5, 0.5418], ["C", 0.8333, 0.8333, 0.5418], ["C", 0.6667, 1.0, 0.5418], ["C", 0.8333, 0.3333, 0.5418], ["C", 0.0, 0.6667, 0.5418], ["C", 0.0, 0.1667, 0.5418], ["Si", 0.1667, 0.5, 0.4995], ["Si", 0.3333, 0.8333, 0.4995], ["Si", 0.1667, 1.0, 0.4995], ["Si", 0.3333, 0.3333, 0.4995], ["Si", 0.5, 0.6667, 0.4995], ["Si", 0.5, 0.1667, 0.4995], ["Si", 0.6667, 0.5, 0.4995], ["Si", 0.8333, 0.8333, 0.4995], ["Si", 0.6667, 1.0, 0.4995], ["Si", 0.8333, 0.3333, 0.4995], ["Si", 0.0, 0.6667, 0.4995], ["Si", 0.0, 0.1667, 0.4995], ["C", 0.1667, 0.6667, 0.4854], ["C", 0.3333, 0.0, 0.4854], ["C", 0.1667, 0.1667, 0.4854], ["C", 0.3333, 0.5, 0.4854], ["C", 0.5, 0.8333, 0.4854], ["C", 0.5, 0.3333, 0.4854], ["C", 0.6667, 0.6667, 0.4854], ["C", 0.8333, 0.0, 0.4854], ["C", 0.6667, 0.1667, 0.4854], ["C", 0.8333, 0.5, 0.4854], ["C", 0.0, 0.8333, 0.4854], ["C", 0.0, 0.3333, 0.4854], ["Si", 0.1667, 0.6667, 0.4433], ["Si", 0.3333, 0.0, 0.4433], ["Si", 0.1667, 0.1667, 0.4433], ["Si", 0.3333, 0.5, 0.4433], ["Si", 0.5, 0.8333, 0.4433], ["Si", 0.5, 0.3333, 0.4433], ["Si", 0.6667, 0.6667, 0.4433], ["Si", 0.8333, 0.0, 0.4433], ["Si", 0.6667, 0.1667, 0.4433], ["Si", 0.8333, 0.5, 0.4433], ["Si", 0.0, 0.8333, 0.4433], ["Si", 0.0, 0.3333, 0.4433], ["C", 1.0, 0.5, 0.4294], ["C", 0.1667, 0.8333, 0.4294], ["C", 0.0, 0.0, 0.4294], ["C", 0.1667, 0.3333, 0.4294], ["C", 0.3333, 0.6667, 0.4294], ["C", 0.3333, 0.1667, 0.4294], ["C", 0.5, 0.5, 0.4294], ["C", 0.6667, 0.8333, 0.4294], ["C", 0.5, 1.0, 0.4294], ["C", 0.6667, 0.3333, 0.4294], ["C", 0.8333, 0.6667, 0.4294], ["C", 0.8333, 0.1667, 0.4294], ["Si", 1.0, 0.5, 0.3871], ["Si", 0.1667, 0.8333, 0.3871], ["Si", 0.0, 0.0, 0.3871], ["Si", 0.1667, 0.3333, 0.3871], ["Si", 0.3333, 0.6667, 0.3871], ["Si", 0.3333, 0.1667, 0.3871], ["Si", 0.5, 0.5, 0.3871], ["Si", 0.6667, 0.8333, 0.3871], ["Si", 0.5, 1.0, 0.3871], ["Si", 0.6667, 0.3333, 0.3871], ["Si", 0.8333, 0.6667, 0.3871], ["Si", 0.8333, 0.1667, 0.3871], ["C", 0.1667, 0.6667, 0.373], ["C", 0.3333, 0.0, 0.373], ["C", 0.1667, 0.1667, 0.373], ["C", 0.3333, 0.5, 0.373], ["C", 0.5, 0.8333, 0.373], ["C", 0.5, 0.3333, 0.373], ["C", 0.6667, 0.6667, 0.373], ["C", 0.8333, 0.0, 0.373], ["C", 0.6667, 0.1667, 0.373], ["C", 0.8333, 0.5, 0.373], ["C", 0.0, 0.8333, 0.373], ["C", 0.0, 0.3333, 0.373], ["H", 0.1667, 0.6667, 0.3491], ["H", 0.3333, 0.0, 0.3491], ["H", 0.1667, 0.1667, 0.3491], ["H", 0.3333, 0.5, 0.3491], ["H", 0.5, 0.8333, 0.3491], ["H", 0.5, 0.3333, 0.3491], ["H", 0.6667, 0.6667, 0.3491], ["H", 0.8333, 0.0, 0.3491], ["H", 0.6667, 0.1667, 0.3491], ["H", 0.8333, 0.5, 0.3491], ["H", 0.0, 0.8333, 0.3491], ["H", 0.0, 0.3333, 0.3491], ["Si", 0.0008, 0.499, 0.0004], ["Si", 0.1648, 0.8342, 0.9989], ["Si", 0.9961, 0.9984, 0.9964], ["Si", 0.1643, 0.3315, 0.0023], ["Si", 0.333, 0.6685, 0.9986], ["Si", 0.3369, 0.169, 0.9961], ["Si", 0.498, 0.4959, 0.0019], ["Si", 0.6637, 0.828, 0.0021], ["Si", 0.5084, 0.0005, 0.0004], ["Si", 0.6673, 0.3337, 0.9985], ["Si", 0.8315, 0.6653, 0.0024], ["Si", 0.8338, 0.1701, 0.0038], ["C", 0.1666, 0.667, 0.013], ["C", 0.3362, 1.0, 0.0122], ["C", 0.1654, 0.1637, 0.0125], ["C", 0.3323, 0.5006, 0.0135], ["C", 0.4989, 0.8298, 0.0144], ["C", 0.5007, 0.3321, 0.0138], ["C", 0.6648, 0.6639, 0.0159], ["C", 0.8309, 0.9985, 0.0134], ["C", 0.6675, 0.1695, 0.0151], ["C", 0.8348, 0.4999, 0.0137], ["C", 0.9984, 0.8343, 0.0134], ["C", 0.0012, 0.3352, 0.0163], ["Si", 0.1668, 0.6669, 0.0556], ["Si", 0.3339, 0.0004, 0.055], ["Si", 0.1664, 0.1651, 0.0552], ["Si", 0.3331, 0.5003, 0.0561], ["Si", 0.4992, 0.8323, 0.0563], ["Si", 0.4999, 0.3323, 0.0558], ["Si", 0.6662, 0.666, 0.0572], ["Si", 0.8332, 0.9994, 0.0561], ["Si", 0.6661, 0.1675, 0.0566], ["Si", 0.8336, 0.4997, 0.0561], ["Si", 0.0002, 0.8342, 0.0558], ["Si", 0.0003, 0.334, 0.0574], ["C", 0.1667, 0.5, 0.0702], ["C", 0.3333, 0.8333, 0.0702], ["C", 0.1667, 1.0, 0.0702], ["C", 0.3333, 0.3333, 0.0702], ["C", 0.5, 0.6667, 0.0702], ["C", 0.5, 0.1667, 0.0702], ["C", 0.6667, 0.5, 0.0702], ["C", 0.8333, 0.8333, 0.0702], ["C", 0.6667, 1.0, 0.0702], ["C", 0.8333, 0.3333, 0.0702], ["C", 0.0, 0.6667, 0.0702], ["C", 0.0, 0.1667, 0.0702], ["Si", 0.1667, 0.5, 0.1125], ["Si", 0.3333, 0.8333, 0.1125], ["Si", 0.1667, 1.0, 0.1125], ["Si", 0.3333, 0.3333, 0.1125], ["Si", 0.5, 0.6667, 0.1125], ["Si", 0.5, 0.1667, 0.1125], ["Si", 0.6667, 0.5, 0.1125], ["Si", 0.8333, 0.8333, 0.1125], ["Si", 0.6667, 1.0, 0.1125], ["Si", 0.8333, 0.3333, 0.1125], ["Si", 0.0, 0.6667, 0.1125], ["Si", 0.0, 0.1667, 0.1125], ["C", 0.1667, 0.6667, 0.1265], ["C", 0.3333, 0.0, 0.1265], ["C", 0.1667, 0.1667, 0.1265], ["C", 0.3333, 0.5, 0.1265], ["C", 0.5, 0.8333, 0.1265], ["C", 0.5, 0.3333, 0.1265], ["C", 0.6667, 0.6667, 0.1265], ["C", 0.8333, 0.0, 0.1265], ["C", 0.6667, 0.1667, 0.1265], ["C", 0.8333, 0.5, 0.1265], ["C", 0.0, 0.8333, 0.1265], ["C", 0.0, 0.3333, 0.1265], ["Si", 0.1667, 0.6667, 0.1687], ["Si", 0.3333, 0.0, 0.1687], ["Si", 0.1667, 0.1667, 0.1687], ["Si", 0.3333, 0.5, 0.1687], ["Si", 0.5, 0.8333, 0.1687], ["Si", 0.5, 0.3333, 0.1687], ["Si", 0.6667, 0.6667, 0.1687], ["Si", 0.8333, 0.0, 0.1687], ["Si", 0.6667, 0.1667, 0.1687], ["Si", 0.8333, 0.5, 0.1687], ["Si", 0.0, 0.8333, 0.1687], ["Si", 0.0, 0.3333, 0.1687], ["C", 1.0, 0.5, 0.1826], ["C", 0.1667, 0.8333, 0.1826], ["C", 0.0, 0.0, 0.1826], ["C", 0.1667, 0.3333, 0.1826], ["C", 0.3333, 0.6667, 0.1826], ["C", 0.3333, 0.1667, 0.1826], ["C", 0.5, 0.5, 0.1826], ["C", 0.6667, 0.8333, 0.1826], ["C", 0.5, 1.0, 0.1826], ["C", 0.6667, 0.3333, 0.1826], ["C", 0.8333, 0.6667, 0.1826], ["C", 0.8333, 0.1667, 0.1826], ["Si", 1.0, 0.5, 0.2249], ["Si", 0.1667, 0.8333, 0.2249], ["Si", 0.0, 0.0, 0.2249], ["Si", 0.1667, 0.3333, 0.2249], ["Si", 0.3333, 0.6667, 0.2249], ["Si", 0.3333, 0.1667, 0.2249], ["Si", 0.5, 0.5, 0.2249], ["Si", 0.6667, 0.8333, 0.2249], ["Si", 0.5, 1.0, 0.2249], ["Si", 0.6667, 0.3333, 0.2249], ["Si", 0.8333, 0.6667, 0.2249], ["Si", 0.8333, 0.1667, 0.2249], ["C", 0.1667, 0.6667, 0.239], ["C", 0.3333, 0.0, 0.239], ["C", 0.1667, 0.1667, 0.239], ["C", 0.3333, 0.5, 0.239], ["C", 0.5, 0.8333, 0.239], ["C", 0.5, 0.3333, 0.239], ["C", 0.6667, 0.6667, 0.239], ["C", 0.8333, 0.0, 0.239], ["C", 0.6667, 0.1667, 0.239], ["C", 0.8333, 0.5, 0.239], ["C", 0.0, 0.8333, 0.239], ["C", 0.0, 0.3333, 0.239], ["H", 0.1667, 0.6667, 0.2629], ["H", 0.3333, 0.0, 0.2629], ["H", 0.1667, 0.1667, 0.2629], ["H", 0.3333, 0.5, 0.2629], ["H", 0.5, 0.8333, 0.2629], ["H", 0.5, 0.3333, 0.2629], ["H", 0.6667, 0.6667, 0.2629], ["H", 0.8333, 0.0, 0.2629], ["H", 0.6667, 0.1667, 0.2629], ["H", 0.8333, 0.5, 0.2629], ["H", 0.0, 0.8333, 0.2629], ["H", 0.0, 0.3333, 0.2629], ["O", 0.2828, 0.1725, 0.7732], ["O", 0.9765, 0.9885, 0.9602], ["La", 0.7329, 0.0118, 0.9301], ["O", 0.4993, 0.2657, 0.8253], ["La", 0.325, 0.0251, 0.8049], ["O", 0.0423, 0.8504, 0.8622], ["N", 0.1628, 0.7211, 0.7463], ["O", 0.4358, 0.9326, 0.7669], ["O", 0.8407, 0.6584, 0.6512], ["O", 0.6783, 0.3394, 0.9626], ["O", 0.3708, 0.4216, 0.8285], ["O", 0.4469, 0.3509, 0.8795], ["O", 0.2927, 0.0145, 0.6947], ["O", 0.4477, 0.8038, 0.7189], ["O", 0.979, 0.4129, 0.7394], ["Si", 0.3412, 0.0096, 0.6615], ["La", 0.4823, 0.6508, 0.6849], ["O", 0.1425, 0.3349, 0.9655], ["O", 0.484, 0.8041, 0.91], ["Si", 0.3451, 0.7757, 0.7486], ["O", 0.6732, 0.2073, 0.6958], ["Si", 0.6541, 0.6511, 0.9516], ["La", 0.6484, 0.1566, 0.7477], ["O", 0.5417, 0.0001, 0.965], ["N", 0.2202, 0.1294, 0.8456], ["Si", 0.9979, 0.3311, 0.9505], ["O", 0.9472, 0.4267, 0.8309], ["O", 0.2999, 0.6389, 0.6474], ["O", 0.7918, 0.1328, 0.8422], ["La", 0.0883, 0.6444, 0.8666], ["Si", 0.9874, 0.572, 0.7411], ["Si", 0.686, 0.7243, 0.8166], ["La", 0.8264, 0.9987, 0.6884], ["La", 0.6819, 0.3784, 0.9135], ["La", 0.426, 0.3983, 0.7611], ["O", 0.1845, 0.5089, 0.6967], ["O", 0.3706, 0.6533, 0.7666], ["O", 0.7564, 0.2458, 0.7935], ["O", 0.0018, 0.4767, 0.9633], ["O", 0.6127, 0.1231, 0.9027], ["O", 0.9116, 0.583, 0.7105], ["O", 0.6999, 0.7358, 0.7106], ["Si", 0.0783, 0.3681, 0.7201], ["O", 0.1737, 0.3242, 0.7406], ["O", 0.3178, 0.5237, 0.9142], ["La", 0.2123, 0.2017, 0.6894], ["O", 0.1533, 0.8334, 0.9628], ["N", 0.1874, 0.0242, 0.9059], ["O", 0.3273, 0.9519, 0.8605], ["La", 0.9339, 0.0099, 0.8489], ["O", 0.4387, 0.4229, 0.7078], ["La", 0.9848, 0.7965, 0.9248], ["Si", 0.202, 0.9951, 0.8698], ["O", 0.8161, 0.8777, 0.8018], ["O", 0.3394, 0.1529, 0.6464], ["O", 0.8553, 0.1955, 0.9672], ["Si", 0.8779, 0.2602, 0.818], ["N", 0.9195, 0.5961, 0.773], ["O", 0.2051, 0.8575, 0.647], ["O", 0.6158, 0.3583, 0.7471], ["O", 0.767, 0.9358, 0.8841], ["O", 0.6234, 0.6117, 0.7877], ["Si", 0.1544, 0.4937, 0.661], ["O", 0.6517, 0.8308, 0.65], ["N", 0.5015, 0.0256, 0.6498], ["O", 0.0907, 0.8949, 0.7835], ["O", 0.5118, 0.5122, 0.9649], ["O", 0.9826, 0.2743, 0.9174], ["O", 0.8038, 0.6597, 0.9653], ["La", 0.5638, 0.9659, 0.863], ["O", 0.1693, 0.3575, 0.6477], ["O", 0.5015, 0.4932, 0.6488], ["N", 0.3458, 0.1795, 0.9585], ["La", 0.7382, 0.4602, 0.808], ["O", 0.011, 0.2395, 0.8055], ["Si", 0.3304, 0.6744, 0.9252], ["La", 0.2386, 0.2546, 0.9244], ["O", 0.2109, 0.7165, 0.9135], ["O", 0.6709, 0.6411, 0.9167], ["La", 0.4945, 0.6033, 0.8752], ["La", 0.0319, 0.0744, 0.7674], ["Si", 0.0829, 0.74, 0.781], ["O", 0.1754, 0.732, 0.809], ["O", 0.8917, 0.5606, 0.8998], ["La", 0.6393, 0.8025, 0.7562], ["O", 0.2827, 0.6118, 0.8545], ["O", 0.0281, 0.0025, 0.7166], ["O", 0.0148, 0.4965, 0.6481], ["O", 0.7867, 0.0352, 0.7422], ["La", 0.2245, 0.5181, 0.8109], ["Si", 0.6603, 0.1756, 0.6611], ["La", 0.0228, 0.8164, 0.6885], ["O", 0.6688, 0.3223, 0.6466], ["La", 0.3692, 0.9952, 0.9322], ["O", 0.5711, 0.7668, 0.8304], ["La", 0.6672, 0.4597, 0.6946], ["Si", 0.3815, 0.2906, 0.8453], ["N", 0.0114, 0.0065, 0.6547], ["O", 0.7303, 0.6419, 0.8408], ["O", 0.6592, 0.7994, 0.9645], ["O", 0.7963, 0.1606, 0.6476], ["O", 0.3377, 0.6798, 0.962], ["O", 0.9973, 0.2446, 0.6958]]}, "definitions": "The barrier for holes is the channel's valence edge less the insulator's, and that for electrons is the insulator's conduction edge less the channel's. By our own rule, the glass's valence edge passes over one filled level for every 20 anions, which in oxides usually puts it 0.2 to 0.7 eV under the highest, and with nitrogen can put it further. Its conduction edge passes over up to as many empty levels that are spread over fewer than ten atoms.", "run_times": ["r²SCAN and HSE06 on the channel's crystal (8 atoms): 8 s on 16 vCPUs (Intel Xeon).", "melt, quench and vibrations of the glass with PET-MAD, 6 runs (105 atoms): 1,453 to 2,570 s each on 4 vCPUs (AMD EPYC, Intel Xeon).", "r²SCAN relaxation of the glass in the DFT code, 6 runs (105 atoms): 165 to 677 s each on 16 vCPUs (AMD EPYC).", "levels of the glass in the DFT code, once with HSE06 and twice with dielectric-dependent PBE0, 6 runs (105 atoms): 251 to 598 s each on 16 vCPUs (AMD EPYC, Intel Xeon).", "melt and quench of the insulator on the channel with PET-MAD, 10 runs (271 atoms): 1,059 to 2,061 s each on 16 vCPUs (AMD EPYC).", "r²SCAN relaxation of the stack in the DFT code, 10 runs (367 atoms): 208 to 428 s each on 16 vCPUs (AMD EPYC, Intel Xeon)."]}